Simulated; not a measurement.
{"formula": "SrCa3Pb2Te6", "space_group": "C2/m", "property": "orbital make-up of the electronic states", "method": {"name": "r²SCAN+rVV10, with Löwdin's projections of the states", "program": "our DFT code", "known_error": "In our tests on 61 crystals, our DFT code and VASP agreed within 0.05 eV on a centre and 1 point on a share nine times in ten, but another choice of orbitals often changes a share by 10 to 60% of itself, and typically moves a centre by 0.1 eV, or by 0.3 for an early metal's d and 0.7 for a metal's p."}, "notes": ["Our DFT code projects the states on free atoms' orbitals, made orthogonal by Löwdin's method, and our own script averages over energy, so counts and shares are approximate.", "A shell's centre is the mean energy of the middle 80% of its filled states, over all its element's atoms, and its marks are the means around their 10% and 90% points. Its count includes its share of the bonds, so a formally empty shell has one too.", "Energies are from the valence-band top, and states are counted down to −17 eV. A shell may have gaps between its marks, so its centre is a mean and needn't be a level. Weight in a distant band can pull a mark far out, and the centre too.", "The shares of the highest filled and the lowest empty state are means over any states that are degenerate with them. Those within 0.3 eV can differ, since a flatter band nearby can outweigh that state.", "The rest of the states lies in shells that aren't named, such as most elements' outer s, or in no orbital, as between the atoms. Most metals' empty p shells aren't projected on, so their neighbours' counts and shares take in part of that weight.", "The empty d shells of Sr and Ca are projected on for the shares, and not for the counts.", "The d shells of Sr and Ca are wide enough to take in part of the neighbours' states, so their weight in the filled states can be too high.", "These states are calculated without spin–orbit coupling, which would split Pb 6p and Te 5p.", "The remaining notes are on the crystal's structure and ground state.", "The gap in r²SCAN+rVV10 is typically 20 to 30% too narrow, by our tests.", "With spin–orbit coupling a gap in r²SCAN+rVV10 is usually too narrow, so it needn't be nearer the real one than the gap without."], "values": {"filled_shells": {"Pb 6s": {"electrons_per_atom": 2.0, "centre_eV": -7.12, "lower_mark_eV": -9.8, "upper_mark_eV": -1.6}, "Pb 6p": {"electrons_per_atom": 1.7, "centre_eV": null, "lower_mark_eV": null, "upper_mark_eV": -1.4}, "Te 5s": {"electrons_per_atom": 1.8, "centre_eV": -10.11, "lower_mark_eV": -10.7, "upper_mark_eV": -8.9}, "Te 5p": {"electrons_per_atom": 5.1, "centre_eV": -1.51, "lower_mark_eV": -2.9, "upper_mark_eV": -0.5}}, "shares_within_0.3_eV_of_the_valence_band_top_percent": {"Te 5p": 75, "Pb 6s": 11, "Ca 3d": 8, "Sr 4d": 3, "Pb 6p": 1, "the rest": 2}, "shares_within_0.3_eV_of_the_conduction_band_bottom_percent": {"Ca 3d": 35, "Pb 6p": 26, "Sr 4d": 13, "Te 5p": 6, "Te 5s": 4, "the rest": 16}, "shares_of_the_highest_filled_state_percent": {"Te 5p": 69, "Pb 6s": 16, "Sr 4d": 8, "Ca 3d": 4, "the rest": 2}, "shares_of_the_lowest_empty_state_percent": {"Ca 3d": 58, "Sr 4d": 26, "Te 5p": 1, "the rest": 14}}, "structure": {"cell": {"a": 7.898, "b": 13.683, "c": 7.94, "beta": 109.36}, "sites": [["Sr", "2a", 0, 0, 0], ["Ca", "2d", 0, 0.5, 0.5], ["Ca", "4h", 0, 0.1671, 0.5], ["Pb", "4g", 0, 0.3334, 0], ["Te", "4i", 0.25, 0, 0.7396], ["Te", "8j", 0.2453, 0.3316, 0.7405]], "relaxed_in": "r²SCAN+rVV10", "starting_structure": "a calculated one from the Alexandria database"}, "ground_state": {"method": "r²SCAN+rVV10", "program": "our DFT code", "energy_above_hull_meV_per_atom": 20, "magnetic_order": "none"}, "notes_on_the_results": {"notes": ["Part of Pb 6p lies far down, among the s bands, which pull its lower mark down to −9.9 eV, and can pull its centre too, which comes out at −3.13 eV, so neither is given as a value."]}, "run_times": {"this_property": ["Our DFT code, r²SCAN+rVV10 single point with density of states, 2 runs (12 atoms, 4×4×4 k-mesh, 648-point k-mesh for the density of states): 58 to 67 s each on 16 vCPUs (Intel Xeon).", "Of these, the runs added for the analysis of the shells (methods run: r²SCAN+rVV10) used 18 vCPU-minutes.", "Of these, the runs added for the analysis of the band edges (methods run: r²SCAN+rVV10) used 15 vCPU-minutes.", "A calculation may also rest on runs that weren't added for it."]}}